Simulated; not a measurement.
{"formula": "La2ScPd4Si3", "space_group": "P-4m2", "property": "Bader charges", "method": {"name": "r²SCAN, with Bader's analysis of the density", "program": "our DFT code", "known_error": "In our tests on over 100 crystals, our DFT code's and VASP's mean charges of an element differed by 0.01 e in the median, and by about 0.3 e at most, in perchlorates, where our DFT code's match a calculation with all the electrons."}, "notes": ["Sites are numbered by element in the order of the structure's list, and are given only where an element's atoms differ by 0.05 e or more.", "A Bader charge is not an oxidation state: in a salt it's usually smaller, and in an alloy it also counts how the atoms share the space.", "Our own script averages the atoms' charges, and gives any maximum of the density on a bond between two like atoms of a non-metal or metalloid to those atoms.", "Electrons between the atoms, as in an electride, count as an atom's unless the density has a maximum there."], "structure": {"cell": {"a": 4.294, "c": 10.462}, "sites": [["La", "2g", 0, 0.5, 0.2634], ["Sc", "1a", 0, 0, 0], ["Pd", "1c", 0.5, 0.5, 0.5], ["Pd", "1d", 0, 0, 0.5], ["Pd", "2g", 0, 0.5, 0.8551], ["Si", "1b", 0.5, 0.5, 0], ["Si", "2g", 0, 0.5, 0.6213]], "relaxed_in": "r²SCAN", "starting_structure": "a calculated one from the Alexandria database"}, "values": {"mean_charges_e": {"La": 1.55, "Sc": 1.48, "Pd": -1.06, "Si": -0.11}, "charges_of_unlike_sites_e": {"Pd1": -0.81, "Pd2": -0.8, "Pd3": -1.32, "Si1": -0.56, "Si2": 0.12}, "mean_basin_volumes_Å3": {"La": 21.5, "Sc": 11.5, "Pd": 21.5, "Si": 17.4}}, "ground_state": {"method": "r²SCAN", "program": "our DFT code", "energy_above_hull_meV_per_atom": 41, "magnetic_order": "none"}, "run_times": {"this_property": ["Our DFT code, r²SCAN single point with Bader charges (10 atoms, 432 k-points): 36 s on 4 vCPUs (AMD EPYC)."]}}